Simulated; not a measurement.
{"material": "amorphous Si₀.₇Ga₀.₃O₁.₁₃N₀.₄₈ on GaN", "family": "amorphous insulators on GaN and silicon carbide", "design": {"channel": "GaN", "host": "Si", "guest": "Ga", "share": 0.3, "nitrogen": 0.3}, "what": "one periodic stack of amorphous Si₀.₇Ga₀.₃O₁.₁₃N₀.₄₈ and GaN(0001), with two interfaces", "formula": "Ga135H18N147O61Si35", "method": "Quenched from the melt with the learned potential PET-MAD, and partly relaxed in r²SCAN with the channel's inner planes held. The barriers use this stack's line-up, HSE06 edges for the channel, and dielectric-dependent PBE0 edges for the vibrating glass. The channel is two mirrored halves, whose backs are capped with hydrogen and face each other across a gap.", "check_against_measurements": {"summary": "Barriers for holes were compared with 18 photoemission values from three groups, mostly of simple oxides on GaN. A change of insulator within one group's values was 0.63 eV off, against 1.03 eV for predicting no change, but among the metal oxides alone it was hardly better than predicting no change. Barriers for electrons failed the same check (1.6 eV off, no better than no change), and oxynitrides, the interface's own dipole and the other properties are unchecked.", "properties": {"barrier for holes": {"bar": "missed, with an error in a change of 0.63 eV, where 0.5 was allowed and predicting no change gives 1.03", "least_change_taken_as_resolved": "0.65 eV"}}, "failed": {"barrier for electrons": "an error in a change of 1.63 eV, against a bar of 0.50 and 1.60 for predicting no change"}}, "known_limit": "Against 12 measured cases on GaN and SiC, ten of this method's conduction edges were within about 0.8 eV, as often high as low. MgO's was about 3 eV too low, and that of an oxide of Al and Ti 1.5 eV too high. So a change in the barrier for electrons between insulators was no better than predicting none.", "caveats": ["By our own rule, a cell is partly crystallised if its cations' strongest Bragg peak is over half a perfect crystal's. Glassy ones have 0.15 to 0.4 of it, and some lie between.", "The hybrid's gaps of these glasses can miss those of real films by about 2 eV either way. Silica's is 9.9 eV against a measured 8.9 (Afanas'ev and Stesmans, 2000), and MgO's barriers on GaN are 2.3 eV for holes and 0.1 for electrons, against a measured 1.2 and 2.8 (Supardan and colleagues, 2019)."], "against_photoemission": "This very pair wasn't compared. In the check's SiO₂ on GaN, the barrier for holes is within 0.1 eV of the median of 2 series of measurements (whose values span 1.2 eV). Nitrogen moves the valence edge, and this design may miss by another amount.", "quench_ps": 13.8, "partly_crystallised": false, "strongest_bragg_peak_of_the_cations": 0.156, "barriers_ev": {"electrons": 2.817, "holes": 0.02}, "r2scan_gap_at_one_k_point_ev": 0.85, "largest_force_left_ev_angstrom": 0.428, "structure_from_learned_potential": {"lattice_angstrom": [[9.567, 5.524, 0.0], [-9.567, 5.524, 0.0], [0.0, 0.0, 47.594]], "sites_fractional": [["Ga", 0.9942, 0.5019, 0.5899], ["Ga", 0.1668, 0.8348, 0.5953], ["Ga", 0.9966, 0.0045, 0.5902], ["Ga", 0.1639, 0.3445, 0.5915], ["Ga", 0.3351, 0.6732, 0.5861], ["Ga", 0.3352, 0.1712, 0.5884], ["Ga", 0.498, 0.5061, 0.5847], ["Ga", 0.6652, 0.8409, 0.5876], ["Ga", 0.4953, 0.0028, 0.5884], ["Ga", 0.6642, 0.3401, 0.5863], ["Ga", 0.8346, 0.6754, 0.5861], ["Ga", 0.8332, 0.173, 0.5889], ["N", 0.1637, 0.6696, 0.5778], ["N", 0.3257, 0.9995, 0.5768], ["N", 0.1659, 0.1747, 0.5789], ["N", 0.3304, 0.5036, 0.5747], ["N", 0.4983, 0.8383, 0.5736], ["N", 0.5, 0.3407, 0.5737], ["N", 0.6653, 0.6731, 0.5752], ["N", 0.835, 0.0056, 0.5749], ["N", 0.6633, 0.1717, 0.5765], ["N", 0.8319, 0.5041, 0.5746], ["N", 0.0069, 0.8433, 0.5772], ["N", 0.9991, 0.34, 0.5756], ["Ga", 0.1654, 0.6676, 0.5356], ["Ga", 0.3312, 0.9986, 0.5356], ["Ga", 0.1662, 0.168, 0.5359], ["Ga", 0.3317, 0.4996, 0.5339], ["Ga", 0.5001, 0.8341, 0.5337], ["Ga", 0.5001, 0.3337, 0.5334], ["Ga", 0.6668, 0.6681, 0.5339], ["Ga", 0.8341, 0.0007, 0.5345], ["Ga", 0.6664, 0.1666, 0.5348], ["Ga", 0.8339, 0.5003, 0.534], ["Ga", 0.0032, 0.8362, 0.5356], ["Ga", 0.0002, 0.3342, 0.535], ["N", 0.0, 0.5, 0.5215], ["N", 0.1667, 0.8333, 0.5215], ["N", 0.0, 0.0, 0.5215], ["N", 0.1667, 0.3333, 0.5215], ["N", 0.3333, 0.6667, 0.5215], ["N", 0.3333, 0.1667, 0.5215], ["N", 0.5, 0.5, 0.5215], ["N", 0.6667, 0.8333, 0.5215], ["N", 0.5, 0.0, 0.5215], ["N", 0.6667, 0.3333, 0.5215], ["N", 0.8333, 0.6667, 0.5215], ["N", 0.8333, 0.1667, 0.5215], ["Ga", 0.0, 0.5, 0.4804], ["Ga", 0.1667, 0.8333, 0.4804], ["Ga", 0.0, 0.0, 0.4804], ["Ga", 0.1667, 0.3333, 0.4804], ["Ga", 0.3333, 0.6667, 0.4804], ["Ga", 0.3333, 0.1667, 0.4804], ["Ga", 0.5, 0.5, 0.4804], ["Ga", 0.6667, 0.8333, 0.4804], ["Ga", 0.5, 0.0, 0.4804], ["Ga", 0.6667, 0.3333, 0.4804], ["Ga", 0.8333, 0.6667, 0.4804], ["Ga", 0.8333, 0.1667, 0.4804], ["N", 0.1667, 0.6667, 0.4669], ["N", 0.3333, 1.0, 0.4669], ["N", 0.1667, 0.1667, 0.4669], ["N", 0.3333, 0.5, 0.4669], ["N", 0.5, 0.8333, 0.4669], ["N", 0.5, 0.3333, 0.4669], ["N", 0.6667, 0.6667, 0.4669], ["N", 0.8333, 1.0, 0.4669], ["N", 0.6667, 0.1667, 0.4669], ["N", 0.8333, 0.5, 0.4669], ["N", 0.0, 0.8333, 0.4669], ["N", 1.0, 0.3333, 0.4669], ["Ga", 0.1667, 0.6667, 0.4258], ["Ga", 0.3333, 1.0, 0.4258], ["Ga", 0.1667, 0.1667, 0.4258], ["Ga", 0.3333, 0.5, 0.4258], ["Ga", 0.5, 0.8333, 0.4258], ["Ga", 0.5, 0.3333, 0.4258], ["Ga", 0.6667, 0.6667, 0.4258], ["Ga", 0.8333, 1.0, 0.4258], ["Ga", 0.6667, 0.1667, 0.4258], ["Ga", 0.8333, 0.5, 0.4258], ["Ga", 0.0, 0.8333, 0.4258], ["Ga", 1.0, 0.3333, 0.4258], ["N", 0.0, 0.5, 0.4124], ["N", 0.1667, 0.8333, 0.4124], ["N", 0.0, 0.0, 0.4124], ["N", 0.1667, 0.3333, 0.4124], ["N", 0.3333, 0.6667, 0.4124], ["N", 0.3333, 0.1667, 0.4124], ["N", 0.5, 0.5, 0.4124], ["N", 0.6667, 0.8333, 0.4124], ["N", 0.5, 0.0, 0.4124], ["N", 0.6667, 0.3333, 0.4124], ["N", 0.8333, 0.6667, 0.4124], ["N", 0.8333, 0.1667, 0.4124], ["Ga", 0.0, 0.5, 0.3712], ["Ga", 0.1667, 0.8333, 0.3712], ["Ga", 0.0, 0.0, 0.3712], ["Ga", 0.1667, 0.3333, 0.3712], ["Ga", 0.3333, 0.6667, 0.3712], ["Ga", 0.3333, 0.1667, 0.3712], ["Ga", 0.5, 0.5, 0.3712], ["Ga", 0.6667, 0.8333, 0.3712], ["Ga", 0.5, 0.0, 0.3712], ["Ga", 0.6667, 0.3333, 0.3712], ["Ga", 0.8333, 0.6667, 0.3712], ["Ga", 0.8333, 0.1667, 0.3712], ["N", 0.1667, 0.6667, 0.3578], ["N", 0.3333, 1.0, 0.3578], ["N", 0.1667, 0.1667, 0.3578], ["N", 0.3333, 0.5, 0.3578], ["N", 0.5, 0.8333, 0.3578], ["N", 0.5, 0.3333, 0.3578], ["N", 0.6667, 0.6667, 0.3578], ["N", 0.8333, 1.0, 0.3578], ["N", 0.6667, 0.1667, 0.3578], ["N", 0.8333, 0.5, 0.3578], ["N", 0.0, 0.8333, 0.3578], ["N", 1.0, 0.3333, 0.3578], ["H", 0.3333, 1.0, 0.3364], ["H", 0.1667, 0.1667, 0.3364], ["H", 0.3333, 0.5, 0.3364], ["H", 0.5, 0.8333, 0.3364], ["H", 0.6667, 0.6667, 0.3364], ["H", 0.6667, 0.1667, 0.3364], ["H", 0.8333, 0.5, 0.3364], ["H", 0.0, 0.8333, 0.3364], ["H", 1.0, 0.3333, 0.3364], ["Ga", 0.0038, 0.4977, 0.0005], ["Ga", 0.1648, 0.8263, 0.0002], ["Ga", 0.013, 0.9898, 1.0], ["Ga", 0.1651, 0.3173, 0.0006], ["Ga", 0.3364, 0.6622, 0.0006], ["Ga", 0.3393, 0.1611, 0.0015], ["Ga", 0.5019, 0.4963, 0.0069], ["Ga", 0.667, 0.8323, 0.9965], ["Ga", 0.4997, 0.9949, 0.9989], ["Ga", 0.6769, 0.3305, 0.0009], ["Ga", 0.8364, 0.6604, 0.9986], ["Ga", 0.8373, 0.1635, 0.9994], ["N", 0.1704, 0.6626, 0.0131], ["N", 0.3349, 0.9948, 0.0137], ["N", 0.1733, 0.1616, 0.0154], ["N", 0.3302, 0.4895, 0.0127], ["N", 0.5044, 0.8302, 0.0136], ["N", 0.5075, 0.331, 0.0136], ["N", 0.668, 0.667, 0.0121], ["N", 0.8403, 0.9953, 0.0099], ["N", 0.6693, 0.1596, 0.0132], ["N", 0.8382, 0.4975, 0.0148], ["N", 0.9945, 0.8201, 0.0154], ["N", 0.0046, 0.3286, 0.0131], ["Ga", 0.1667, 0.6667, 0.0545], ["Ga", 0.3334, 0.9987, 0.0546], ["Ga", 0.1673, 0.1658, 0.0555], ["Ga", 0.3312, 0.4988, 0.0553], ["Ga", 0.5013, 0.8337, 0.0542], ["Ga", 0.501, 0.3313, 0.0556], ["Ga", 0.6695, 0.6696, 0.0547], ["Ga", 0.8344, 0.9991, 0.0534], ["Ga", 0.6666, 0.165, 0.0544], ["Ga", 0.8344, 0.5008, 0.055], ["Ga", 0.9993, 0.8317, 0.0552], ["Ga", 0.0002, 0.3328, 0.0545], ["N", 0.0, 0.5, 0.068], ["N", 0.1667, 0.8333, 0.068], ["N", 0.0, 0.0, 0.068], ["N", 0.1667, 0.3333, 0.068], ["N", 0.3333, 0.6667, 0.068], ["N", 0.3333, 0.1667, 0.068], ["N", 0.5, 0.5, 0.068], ["N", 0.6667, 0.8333, 0.068], ["N", 0.5, 0.0, 0.068], ["N", 0.6667, 0.3333, 0.068], ["N", 0.8333, 0.6667, 0.068], ["N", 0.8333, 0.1667, 0.068], ["Ga", 0.0, 0.5, 0.1091], ["Ga", 0.1667, 0.8333, 0.1091], ["Ga", 0.0, 0.0, 0.1091], ["Ga", 0.1667, 0.3333, 0.1091], ["Ga", 0.3333, 0.6667, 0.1091], ["Ga", 0.3333, 0.1667, 0.1091], ["Ga", 0.5, 0.5, 0.1091], ["Ga", 0.6667, 0.8333, 0.1091], ["Ga", 0.5, 0.0, 0.1091], ["Ga", 0.6667, 0.3333, 0.1091], ["Ga", 0.8333, 0.6667, 0.1091], ["Ga", 0.8333, 0.1667, 0.1091], ["N", 0.1667, 0.6667, 0.1226], ["N", 0.3333, 1.0, 0.1226], ["N", 0.1667, 0.1667, 0.1226], ["N", 0.3333, 0.5, 0.1226], ["N", 0.5, 0.8333, 0.1226], ["N", 0.5, 0.3333, 0.1226], ["N", 0.6667, 0.6667, 0.1226], ["N", 0.8333, 1.0, 0.1226], ["N", 0.6667, 0.1667, 0.1226], ["N", 0.8333, 0.5, 0.1226], ["N", 0.0, 0.8333, 0.1226], ["N", 1.0, 0.3333, 0.1226], ["Ga", 0.1667, 0.6667, 0.1637], ["Ga", 0.3333, 1.0, 0.1637], ["Ga", 0.1667, 0.1667, 0.1637], ["Ga", 0.3333, 0.5, 0.1637], ["Ga", 0.5, 0.8333, 0.1637], ["Ga", 0.5, 0.3333, 0.1637], ["Ga", 0.6667, 0.6667, 0.1637], ["Ga", 0.8333, 1.0, 0.1637], ["Ga", 0.6667, 0.1667, 0.1637], ["Ga", 0.8333, 0.5, 0.1637], ["Ga", 0.0, 0.8333, 0.1637], ["Ga", 1.0, 0.3333, 0.1637], ["N", 0.0, 0.5, 0.1772], ["N", 0.1667, 0.8333, 0.1772], ["N", 0.0, 0.0, 0.1772], ["N", 0.1667, 0.3333, 0.1772], ["N", 0.3333, 0.6667, 0.1772], ["N", 0.3333, 0.1667, 0.1772], ["N", 0.5, 0.5, 0.1772], ["N", 0.6667, 0.8333, 0.1772], ["N", 0.5, 0.0, 0.1772], ["N", 0.6667, 0.3333, 0.1772], ["N", 0.8333, 0.6667, 0.1772], ["N", 0.8333, 0.1667, 0.1772], ["Ga", 0.0, 0.5, 0.2183], ["Ga", 0.1667, 0.8333, 0.2183], ["Ga", 0.0, 0.0, 0.2183], ["Ga", 0.1667, 0.3333, 0.2183], ["Ga", 0.3333, 0.6667, 0.2183], ["Ga", 0.3333, 0.1667, 0.2183], ["Ga", 0.5, 0.5, 0.2183], ["Ga", 0.6667, 0.8333, 0.2183], ["Ga", 0.5, 0.0, 0.2183], ["Ga", 0.6667, 0.3333, 0.2183], ["Ga", 0.8333, 0.6667, 0.2183], ["Ga", 0.8333, 0.1667, 0.2183], ["N", 0.1667, 0.6667, 0.2317], ["N", 0.3333, 1.0, 0.2317], ["N", 0.1667, 0.1667, 0.2317], ["N", 0.3333, 0.5, 0.2317], ["N", 0.5, 0.8333, 0.2317], ["N", 0.5, 0.3333, 0.2317], ["N", 0.6667, 0.6667, 0.2317], ["N", 0.8333, 1.0, 0.2317], ["N", 0.6667, 0.1667, 0.2317], ["N", 0.8333, 0.5, 0.2317], ["N", 0.0, 0.8333, 0.2317], ["N", 1.0, 0.3333, 0.2317], ["H", 0.3333, 1.0, 0.2532], ["H", 0.1667, 0.1667, 0.2532], ["H", 0.3333, 0.5, 0.2532], ["H", 0.5, 0.8333, 0.2532], ["H", 0.6667, 0.6667, 0.2532], ["H", 0.6667, 0.1667, 0.2532], ["H", 0.8333, 0.5, 0.2532], ["H", 0.0, 0.8333, 0.2532], ["H", 1.0, 0.3333, 0.2532], ["Si", 0.1426, 0.8267, 0.9292], ["N", 0.9087, 0.9986, 0.9248], ["O", 0.3613, 0.6617, 0.9627], ["O", 0.0962, 0.8123, 0.737], ["Si", 0.4922, 0.4684, 0.7429], ["Si", 0.805, 0.012, 0.6396], ["O", 0.9157, 0.227, 0.8676], ["N", 0.7401, 0.8061, 0.8127], ["Ga", 0.4473, 0.7562, 0.757], ["O", 0.9868, 0.4841, 0.962], ["Ga", 0.0604, 0.1775, 0.8579], ["O", 0.1809, 0.8204, 0.7895], ["Si", 0.4768, 0.8092, 0.9495], ["O", 0.0942, 0.0997, 0.7362], ["O", 0.1187, 0.5952, 0.6869], ["O", 0.387, 0.4373, 0.9131], ["O", 0.4364, 0.7302, 0.7986], ["N", 0.3871, 0.5611, 0.6742], ["O", 0.559, 0.0017, 0.7197], ["N", 0.1175, 0.854, 0.9637], ["Si", 0.9665, 0.3548, 0.8908], ["Si", 0.2145, 0.1394, 0.9506], ["Ga", 0.6272, 0.8853, 0.8024], ["Si", 0.854, 0.3482, 0.9487], ["O", 0.5371, 0.1618, 0.6865], ["O", 0.7177, 0.7294, 0.6775], ["O", 0.8446, 0.6704, 0.6238], ["N", 0.0868, 0.3373, 0.9105], ["O", 0.0173, 0.8877, 0.8179], ["O", 0.203, 0.5683, 0.8288], ["O", 0.8626, 0.2073, 0.9592], ["N", 0.7073, 0.3453, 0.9615], ["N", 0.0001, 0.6362, 0.8304], ["N", 0.2393, 0.3316, 0.8644], ["N", 0.9508, 0.4859, 0.6309], ["Si", 0.2591, 0.1577, 0.7394], ["N", 0.8396, 0.0691, 0.7304], ["O", 0.2925, 0.5785, 0.8911], ["Si", 0.5527, 0.5318, 0.9023], ["O", 0.6347, 0.8331, 0.9566], ["Si", 0.3912, 0.3951, 0.8463], ["O", 0.9359, 0.994, 0.7786], ["N", 0.85, 0.1728, 0.6277], ["N", 0.0289, 0.2696, 0.7664], ["O", 0.5521, 0.3895, 0.7223], ["O", 0.3888, 0.6797, 0.6262], ["Ga", 0.7542, 0.5525, 0.9519], ["O", 0.9489, 0.9928, 0.6313], ["N", 0.9514, 0.4775, 0.7363], ["O", 0.8527, 0.3435, 0.9142], ["O", 0.1817, 0.127, 0.9175], ["Si", 0.6822, 0.0458, 0.7436], ["O", 0.3067, 0.9273, 0.6855], ["O", 0.8434, 0.5757, 0.6723], ["N", 0.5438, 0.4842, 0.8671], ["O", 0.9308, 0.0742, 0.83], ["O", 0.3237, 0.8092, 0.7468], ["Si", 0.0318, 0.7607, 0.8047], ["O", 0.0352, 0.0168, 0.8729], ["O", 0.4658, 0.9584, 0.6255], ["O", 0.8281, 0.6781, 0.7205], ["N", 0.1709, 0.8048, 0.6355], ["Ga", 0.7613, 0.0597, 0.8526], ["O", 0.3233, 0.1711, 0.708], ["N", 0.1739, 0.439, 0.7213], ["O", 0.5457, 0.1428, 0.9146], ["Si", 0.507, 0.8509, 0.6389], ["O", 0.4591, 0.303, 0.8323], ["Si", 0.1215, 0.6188, 0.8499], ["Ga", 0.5569, 0.2848, 0.935], ["Ga", 0.7267, 0.8821, 0.9117], ["O", 0.7448, 0.3836, 0.8512], ["Ga", 0.9922, 0.185, 0.9354], ["N", 0.176, 0.4063, 0.6302], ["N", 0.1156, 0.9826, 0.9674], ["O", 0.6675, 0.4045, 0.6283], ["Si", 0.2498, 0.4157, 0.8962], ["Si", 0.9066, 0.9401, 0.8108], ["N", 0.3203, 0.3336, 0.7506], ["Si", 0.4831, 0.2663, 0.698], ["Si", 0.8518, 0.7191, 0.688], ["N", 0.4695, 0.6147, 0.7275], ["O", 0.5913, 0.5406, 0.7688], ["O", 0.6505, 0.0287, 0.8238], ["O", 0.7892, 0.0037, 0.6728], ["Si", 0.9688, 0.1037, 0.7538], ["O", 0.3869, 0.4875, 0.8201], ["O", 0.4948, 0.3631, 0.6711], ["Si", 0.476, 0.9878, 0.6911], ["Si", 0.3182, 0.575, 0.8075], ["Ga", 0.5688, 0.7396, 0.6887], ["O", 0.416, 0.2105, 0.6231], ["O", 0.6297, 0.6958, 0.9073], ["Si", 0.3278, 0.529, 0.7061], ["Ga", 0.8919, 0.3354, 0.7654], ["Si", 0.0332, 0.9888, 0.9056], ["O", 0.0634, 0.1556, 0.6768], ["N", 0.6219, 0.9034, 0.7638], ["Ga", 0.9874, 0.3334, 0.6451], ["O", 0.236, 0.7513, 0.8686], ["Ga", 0.9425, 0.6424, 0.7417], ["Ga", 0.7218, 0.6554, 0.7928], ["O", 0.3787, 0.2106, 0.9601], ["O", 0.8717, 0.3948, 0.8003], ["Si", 0.5022, 0.355, 0.6382], ["N", 0.6328, 0.4675, 0.9228], ["O", 0.951, 0.3267, 0.6855], ["N", 0.4768, 0.9586, 0.9606], ["N", 0.6607, 0.8728, 0.626], ["Si", 0.2302, 0.8759, 0.7567], ["O", 0.1445, 0.2352, 0.9626], ["O", 0.7153, 0.5171, 0.8182], ["O", 0.4585, 0.4745, 0.6262], ["N", 0.502, 0.8605, 0.6742], ["O", 0.1588, 0.6934, 0.9209], ["Si", 0.1835, 0.9071, 0.6639], ["Si", 0.037, 0.4626, 0.7085], ["Si", 0.2863, 0.7167, 0.8989], ["O", 0.0251, 0.4938, 0.8719], ["Ga", 0.9122, 0.1402, 0.6961], ["Si", 0.1906, 0.382, 0.7554], ["O", 0.9023, 0.6782, 0.7811], ["Si", 0.8466, 0.4792, 0.8238], ["O", 0.2943, 0.0496, 0.7564], ["N", 0.0119, 0.8638, 0.6771], ["O", 0.2002, 0.0517, 0.6502], ["Si", 0.3399, 0.5197, 0.6407], ["Si", 0.4452, 0.9894, 0.9267], ["Si", 0.8252, 0.5349, 0.6395], ["Ga", 0.1008, 0.6342, 0.6513], ["O", 0.0257, 0.8387, 0.9108], ["O", 0.2568, 0.5191, 0.7759], ["O", 0.2897, 0.9648, 0.9206], ["O", 0.6875, 0.9565, 0.8827], ["N", 0.4399, 0.8359, 0.9149], ["Si", 0.047, 0.02, 0.6612], ["O", 0.7175, 0.1916, 0.7579], ["Si", 0.6156, 0.4136, 0.8451]]}, "structure_after_r2scan": {"lattice_angstrom": [[9.567, 5.524, 0.0], [-9.567, 5.524, 0.0], [0.0, 0.0, 47.594]], "sites_fractional": [["Ga", 0.9937, 0.499, 0.5904], ["Ga", 0.1676, 0.8328, 0.5957], ["Ga", 0.9958, 0.002, 0.5913], ["Ga", 0.1626, 0.3424, 0.5917], ["Ga", 0.3361, 0.6715, 0.5868], ["Ga", 0.3352, 0.1689, 0.589], ["Ga", 0.4976, 0.503, 0.5857], ["Ga", 0.6653, 0.8396, 0.5886], ["Ga", 0.4954, 0.0002, 0.5896], ["Ga", 0.6637, 0.3382, 0.5871], ["Ga", 0.8345, 0.673, 0.5868], ["Ga", 0.8342, 0.1713, 0.5897], ["N", 0.1641, 0.6674, 0.5779], ["N", 0.3269, 0.9981, 0.577], ["N", 0.1654, 0.172, 0.5791], ["N", 0.3312, 0.502, 0.5749], ["N", 0.4988, 0.8369, 0.574], ["N", 0.4998, 0.3386, 0.5739], ["N", 0.6648, 0.6709, 0.5757], ["N", 0.8352, 0.0037, 0.5752], ["N", 0.6632, 0.1697, 0.5769], ["N", 0.8316, 0.502, 0.5747], ["N", 0.0064, 0.8414, 0.5775], ["N", 0.9985, 0.3381, 0.5755], ["Ga", 0.1655, 0.6673, 0.536], ["Ga", 0.3316, 0.9983, 0.5359], ["Ga", 0.1659, 0.1675, 0.5363], ["Ga", 0.332, 0.4997, 0.5343], ["Ga", 0.5003, 0.8341, 0.5341], ["Ga", 0.5001, 0.3336, 0.5337], ["Ga", 0.6666, 0.6679, 0.5345], ["Ga", 0.8342, 0.0007, 0.5349], ["Ga", 0.6662, 0.1663, 0.5353], ["Ga", 0.8338, 0.4999, 0.5343], ["Ga", 0.0032, 0.8362, 0.536], ["Ga", 0.0, 0.3342, 0.5351], ["N", 0.0, 0.5, 0.5215], ["N", 0.1667, 0.8333, 0.5215], ["N", 0.0, 0.0, 0.5215], ["N", 0.1667, 0.3333, 0.5215], ["N", 0.3333, 0.6667, 0.5215], ["N", 0.3333, 0.1667, 0.5215], ["N", 0.5, 0.5, 0.5215], ["N", 0.6667, 0.8333, 0.5215], ["N", 0.5, 0.0, 0.5215], ["N", 0.6667, 0.3333, 0.5215], ["N", 0.8333, 0.6667, 0.5215], ["N", 0.8333, 0.1667, 0.5215], ["Ga", 0.0, 0.5, 0.4804], ["Ga", 0.1667, 0.8333, 0.4804], ["Ga", 0.0, 0.0, 0.4804], ["Ga", 0.1667, 0.3333, 0.4804], ["Ga", 0.3333, 0.6667, 0.4804], ["Ga", 0.3333, 0.1667, 0.4804], ["Ga", 0.5, 0.5, 0.4804], ["Ga", 0.6667, 0.8333, 0.4804], ["Ga", 0.5, 0.0, 0.4804], ["Ga", 0.6667, 0.3333, 0.4804], ["Ga", 0.8333, 0.6667, 0.4804], ["Ga", 0.8333, 0.1667, 0.4804], ["N", 0.1667, 0.6667, 0.4669], ["N", 0.3333, 1.0, 0.4669], ["N", 0.1667, 0.1667, 0.4669], ["N", 0.3333, 0.5, 0.4669], ["N", 0.5, 0.8333, 0.4669], ["N", 0.5, 0.3333, 0.4669], ["N", 0.6667, 0.6667, 0.4669], ["N", 0.8333, 1.0, 0.4669], ["N", 0.6667, 0.1667, 0.4669], ["N", 0.8333, 0.5, 0.4669], ["N", 0.0, 0.8333, 0.4669], ["N", 1.0, 0.3333, 0.4669], ["Ga", 0.1667, 0.6667, 0.4258], ["Ga", 0.3333, 1.0, 0.4258], ["Ga", 0.1667, 0.1667, 0.4258], ["Ga", 0.3333, 0.5, 0.4258], ["Ga", 0.5, 0.8333, 0.4258], ["Ga", 0.5, 0.3333, 0.4258], ["Ga", 0.6667, 0.6667, 0.4258], ["Ga", 0.8333, 1.0, 0.4258], ["Ga", 0.6667, 0.1667, 0.4258], ["Ga", 0.8333, 0.5, 0.4258], ["Ga", 0.0, 0.8333, 0.4258], ["Ga", 1.0, 0.3333, 0.4258], ["N", 0.0, 0.5, 0.4124], ["N", 0.1667, 0.8333, 0.4124], ["N", 0.0, 0.0, 0.4124], ["N", 0.1667, 0.3333, 0.4124], ["N", 0.3333, 0.6667, 0.4124], ["N", 0.3333, 0.1667, 0.4124], ["N", 0.5, 0.5, 0.4124], ["N", 0.6667, 0.8333, 0.4124], ["N", 0.5, 0.0, 0.4124], ["N", 0.6667, 0.3333, 0.4124], ["N", 0.8333, 0.6667, 0.4124], ["N", 0.8333, 0.1667, 0.4124], ["Ga", 0.0, 0.5, 0.3712], ["Ga", 0.1667, 0.8333, 0.3712], ["Ga", 0.0, 0.0, 0.3712], ["Ga", 0.1667, 0.3333, 0.3712], ["Ga", 0.3333, 0.6667, 0.3712], ["Ga", 0.3333, 0.1667, 0.3712], ["Ga", 0.5, 0.5, 0.3712], ["Ga", 0.6667, 0.8333, 0.3712], ["Ga", 0.5, 0.0, 0.3712], ["Ga", 0.6667, 0.3333, 0.3712], ["Ga", 0.8333, 0.6667, 0.3712], ["Ga", 0.8333, 0.1667, 0.3712], ["N", 0.1667, 0.6667, 0.3578], ["N", 0.3333, 1.0, 0.3578], ["N", 0.1667, 0.1667, 0.3578], ["N", 0.3333, 0.5, 0.3578], ["N", 0.5, 0.8333, 0.3578], ["N", 0.5, 0.3333, 0.3578], ["N", 0.6667, 0.6667, 0.3578], ["N", 0.8333, 1.0, 0.3578], ["N", 0.6667, 0.1667, 0.3578], ["N", 0.8333, 0.5, 0.3578], ["N", 0.0, 0.8333, 0.3578], ["N", 1.0, 0.3333, 0.3578], ["H", 0.3333, 1.0, 0.3364], ["H", 0.1667, 0.1667, 0.3364], ["H", 0.3333, 0.5, 0.3364], ["H", 0.5, 0.8333, 0.3364], ["H", 0.6667, 0.6667, 0.3364], ["H", 0.6667, 0.1667, 0.3364], ["H", 0.8333, 0.5, 0.3364], ["H", 0.0, 0.8333, 0.3364], ["H", 1.0, 0.3333, 0.3364], ["Ga", 0.001, 0.4982, 0.0007], ["Ga", 0.165, 0.8276, 1.0], ["Ga", 0.0134, 0.9928, 0.9993], ["Ga", 0.1638, 0.3194, 0.0002], ["Ga", 0.334, 0.6631, 0.0005], ["Ga", 0.3305, 0.156, 0.0002], ["Ga", 0.4995, 0.4952, 0.006], ["Ga", 0.6642, 0.833, 0.997], ["Ga", 0.4984, 0.9968, 0.9984], ["Ga", 0.6732, 0.3316, 0.0008], ["Ga", 0.8358, 0.6628, 0.9984], ["Ga", 0.8356, 0.1654, 0.9994], ["N", 0.1683, 0.6633, 0.0133], ["N", 0.3349, 0.9958, 0.014], ["N", 0.1709, 0.1643, 0.0157], ["N", 0.3295, 0.4916, 0.0127], ["N", 0.5023, 0.8313, 0.0136], ["N", 0.5023, 0.3288, 0.0134], ["N", 0.6656, 0.6672, 0.0122], ["N", 0.8387, 0.9966, 0.0099], ["N", 0.6681, 0.1613, 0.0132], ["N", 0.8357, 0.4985, 0.015], ["N", 0.9944, 0.8228, 0.0151], ["N", 0.0033, 0.3299, 0.0133], ["Ga", 0.1664, 0.6669, 0.0544], ["Ga", 0.3336, 0.9994, 0.0544], ["Ga", 0.1671, 0.1662, 0.0554], ["Ga", 0.331, 0.4987, 0.0549], ["Ga", 0.501, 0.8342, 0.0541], ["Ga", 0.5002, 0.3309, 0.055], ["Ga", 0.669, 0.6693, 0.0544], ["Ga", 0.8345, 0.9994, 0.053], ["Ga", 0.6664, 0.1652, 0.0542], ["Ga", 0.834, 0.5008, 0.0549], ["Ga", 0.9991, 0.832, 0.0548], ["Ga", 0.0003, 0.333, 0.0543], ["N", 0.0, 0.5, 0.068], ["N", 0.1667, 0.8333, 0.068], ["N", 0.0, 0.0, 0.068], ["N", 0.1667, 0.3333, 0.068], ["N", 0.3333, 0.6667, 0.068], ["N", 0.3333, 0.1667, 0.068], ["N", 0.5, 0.5, 0.068], ["N", 0.6667, 0.8333, 0.068], ["N", 0.5, 0.0, 0.068], ["N", 0.6667, 0.3333, 0.068], ["N", 0.8333, 0.6667, 0.068], ["N", 0.8333, 0.1667, 0.068], ["Ga", 0.0, 0.5, 0.1091], ["Ga", 0.1667, 0.8333, 0.1091], ["Ga", 0.0, 0.0, 0.1091], ["Ga", 0.1667, 0.3333, 0.1091], ["Ga", 0.3333, 0.6667, 0.1091], ["Ga", 0.3333, 0.1667, 0.1091], ["Ga", 0.5, 0.5, 0.1091], ["Ga", 0.6667, 0.8333, 0.1091], ["Ga", 0.5, 0.0, 0.1091], ["Ga", 0.6667, 0.3333, 0.1091], ["Ga", 0.8333, 0.6667, 0.1091], ["Ga", 0.8333, 0.1667, 0.1091], ["N", 0.1667, 0.6667, 0.1226], ["N", 0.3333, 1.0, 0.1226], ["N", 0.1667, 0.1667, 0.1226], ["N", 0.3333, 0.5, 0.1226], ["N", 0.5, 0.8333, 0.1226], ["N", 0.5, 0.3333, 0.1226], ["N", 0.6667, 0.6667, 0.1226], ["N", 0.8333, 1.0, 0.1226], ["N", 0.6667, 0.1667, 0.1226], ["N", 0.8333, 0.5, 0.1226], ["N", 0.0, 0.8333, 0.1226], ["N", 1.0, 0.3333, 0.1226], ["Ga", 0.1667, 0.6667, 0.1637], ["Ga", 0.3333, 1.0, 0.1637], ["Ga", 0.1667, 0.1667, 0.1637], ["Ga", 0.3333, 0.5, 0.1637], ["Ga", 0.5, 0.8333, 0.1637], ["Ga", 0.5, 0.3333, 0.1637], ["Ga", 0.6667, 0.6667, 0.1637], ["Ga", 0.8333, 1.0, 0.1637], ["Ga", 0.6667, 0.1667, 0.1637], ["Ga", 0.8333, 0.5, 0.1637], ["Ga", 0.0, 0.8333, 0.1637], ["Ga", 1.0, 0.3333, 0.1637], ["N", 0.0, 0.5, 0.1772], ["N", 0.1667, 0.8333, 0.1772], ["N", 0.0, 0.0, 0.1772], ["N", 0.1667, 0.3333, 0.1772], ["N", 0.3333, 0.6667, 0.1772], ["N", 0.3333, 0.1667, 0.1772], ["N", 0.5, 0.5, 0.1772], ["N", 0.6667, 0.8333, 0.1772], ["N", 0.5, 0.0, 0.1772], ["N", 0.6667, 0.3333, 0.1772], ["N", 0.8333, 0.6667, 0.1772], ["N", 0.8333, 0.1667, 0.1772], ["Ga", 0.0, 0.5, 0.2183], ["Ga", 0.1667, 0.8333, 0.2183], ["Ga", 0.0, 0.0, 0.2183], ["Ga", 0.1667, 0.3333, 0.2183], ["Ga", 0.3333, 0.6667, 0.2183], ["Ga", 0.3333, 0.1667, 0.2183], ["Ga", 0.5, 0.5, 0.2183], ["Ga", 0.6667, 0.8333, 0.2183], ["Ga", 0.5, 0.0, 0.2183], ["Ga", 0.6667, 0.3333, 0.2183], ["Ga", 0.8333, 0.6667, 0.2183], ["Ga", 0.8333, 0.1667, 0.2183], ["N", 0.1667, 0.6667, 0.2317], ["N", 0.3333, 1.0, 0.2317], ["N", 0.1667, 0.1667, 0.2317], ["N", 0.3333, 0.5, 0.2317], ["N", 0.5, 0.8333, 0.2317], ["N", 0.5, 0.3333, 0.2317], ["N", 0.6667, 0.6667, 0.2317], ["N", 0.8333, 1.0, 0.2317], ["N", 0.6667, 0.1667, 0.2317], ["N", 0.8333, 0.5, 0.2317], ["N", 0.0, 0.8333, 0.2317], ["N", 1.0, 0.3333, 0.2317], ["H", 0.3333, 1.0, 0.2532], ["H", 0.1667, 0.1667, 0.2532], ["H", 0.3333, 0.5, 0.2532], ["H", 0.5, 0.8333, 0.2532], ["H", 0.6667, 0.6667, 0.2532], ["H", 0.6667, 0.1667, 0.2532], ["H", 0.8333, 0.5, 0.2532], ["H", 0.0, 0.8333, 0.2532], ["H", 1.0, 0.3333, 0.2532], ["Si", 0.1434, 0.8342, 0.929], ["N", 0.9121, 0.9891, 0.9329], ["O", 0.3503, 0.6641, 0.9626], ["O", 0.0804, 0.8293, 0.7399], ["Si", 0.5035, 0.4713, 0.7425], ["Si", 0.8061, 0.0119, 0.6411], ["O", 0.8999, 0.2302, 0.8683], ["N", 0.7406, 0.8141, 0.8134], ["Ga", 0.4407, 0.8305, 0.7685], ["O", 0.983, 0.4856, 0.9626], ["Ga", 0.0461, 0.1809, 0.8583], ["O", 0.1734, 0.831, 0.7922], ["Si", 0.4652, 0.8101, 0.9489], ["O", 0.0952, 0.1135, 0.7356], ["O", 0.1176, 0.6013, 0.6868], ["O", 0.3816, 0.4453, 0.914], ["O", 0.4262, 0.7488, 0.8042], ["N", 0.3796, 0.5531, 0.6737], ["O", 0.5529, 0.9811, 0.7229], ["N", 0.1278, 0.8646, 0.9638], ["Si", 0.9585, 0.3572, 0.8917], ["Si", 0.2173, 0.1505, 0.9501], ["Ga", 0.6282, 0.8951, 0.8103], ["Si", 0.8488, 0.3513, 0.9492], ["O", 0.5387, 0.1494, 0.6898], ["O", 0.7238, 0.7329, 0.676], ["O", 0.8444, 0.6657, 0.6242], ["N", 0.0768, 0.3345, 0.9111], ["O", 0.0107, 0.8896, 0.8211], ["O", 0.1885, 0.5633, 0.8294], ["O", 0.8562, 0.2098, 0.9599], ["N", 0.7032, 0.3507, 0.9616], ["N", 0.9893, 0.635, 0.8315], ["N", 0.2296, 0.3297, 0.8653], ["N", 0.9506, 0.4828, 0.6312], ["Si", 0.2595, 0.1708, 0.74], ["N", 0.8353, 0.0627, 0.7328], ["O", 0.2813, 0.5777, 0.8916], ["Si", 0.5479, 0.541, 0.9027], ["O", 0.6226, 0.8274, 0.9572], ["Si", 0.3835, 0.399, 0.8474], ["O", 0.9478, 0.0007, 0.7793], ["N", 0.8538, 0.1721, 0.6282], ["N", 0.0326, 0.2799, 0.7664], ["O", 0.5574, 0.3768, 0.7247], ["O", 0.3922, 0.6761, 0.6261], ["Ga", 0.7546, 0.5593, 0.9521], ["O", 0.949, 0.9899, 0.6324], ["N", 0.9638, 0.494, 0.7372], ["O", 0.8475, 0.3516, 0.9151], ["O", 0.1774, 0.1292, 0.9174], ["Si", 0.6862, 0.0582, 0.7455], ["O", 0.3072, 0.9203, 0.6862], ["O", 0.8381, 0.5683, 0.6728], ["N", 0.5353, 0.4818, 0.8686], ["O", 0.9373, 0.0869, 0.8289], ["O", 0.3085, 0.8308, 0.7488], ["Si", 0.0221, 0.763, 0.807], ["O", 0.9959, 0.0192, 0.8771], ["O", 0.4671, 0.9532, 0.6264], ["O", 0.8211, 0.6728, 0.7203], ["N", 0.1746, 0.8029, 0.6354], ["Ga", 0.7272, 0.0608, 0.867], ["O", 0.3241, 0.1683, 0.7094], ["N", 0.1854, 0.4561, 0.7226], ["O", 0.5418, 0.1512, 0.9144], ["Si", 0.5086, 0.8467, 0.6404], ["O", 0.4509, 0.3092, 0.8322], ["Si", 0.1112, 0.6178, 0.8506], ["Ga", 0.5533, 0.2939, 0.9346], ["Ga", 0.7259, 0.883, 0.9202], ["O", 0.7319, 0.3788, 0.8507], ["Ga", 0.9811, 0.1814, 0.9357], ["N", 0.1737, 0.4044, 0.6297], ["N", 0.1359, 0.9988, 0.9696], ["O", 0.6672, 0.4006, 0.6285], ["Si", 0.2414, 0.4157, 0.8969], ["Si", 0.9083, 0.9491, 0.8116], ["N", 0.3252, 0.345, 0.7503], ["Si", 0.4869, 0.2576, 0.7002], ["Si", 0.8507, 0.7142, 0.6879], ["N", 0.4895, 0.599, 0.7234], ["O", 0.5959, 0.5377, 0.7696], ["O", 0.6176, 0.9972, 0.8382], ["O", 0.7869, 0.0099, 0.6741], ["Si", 0.9727, 0.112, 0.7552], ["O", 0.3904, 0.5067, 0.8233], ["O", 0.5001, 0.3521, 0.6724], ["Si", 0.475, 0.9751, 0.6934], ["Si", 0.3148, 0.5846, 0.8094], ["Ga", 0.5705, 0.7277, 0.6903], ["O", 0.4167, 0.2061, 0.6235], ["O", 0.6256, 0.7082, 0.9054], ["Si", 0.3367, 0.5173, 0.7065], ["Ga", 0.8976, 0.3484, 0.7651], ["Si", 0.0233, 0.9889, 0.9081], ["O", 0.0596, 0.1469, 0.6781], ["N", 0.6225, 0.9471, 0.7731], ["Ga", 0.9876, 0.3312, 0.6467], ["O", 0.2273, 0.7523, 0.8686], ["Ga", 0.94, 0.6494, 0.7427], ["Ga", 0.7178, 0.662, 0.7933], ["O", 0.3828, 0.2273, 0.959], ["O", 0.8592, 0.3956, 0.8], ["Si", 0.5021, 0.3488, 0.6394], ["N", 0.6288, 0.48, 0.924], ["O", 0.9617, 0.3296, 0.6873], ["N", 0.4752, 0.9633, 0.9601], ["N", 0.663, 0.873, 0.6269], ["Si", 0.2121, 0.8939, 0.7598], ["O", 0.1445, 0.2424, 0.9627], ["O", 0.7099, 0.526, 0.8199], ["O", 0.4567, 0.4665, 0.6269], ["N", 0.5022, 0.8512, 0.6757], ["O", 0.1525, 0.6962, 0.9214], ["Si", 0.1858, 0.9026, 0.6643], ["Si", 0.0465, 0.4735, 0.7094], ["Si", 0.2766, 0.7172, 0.8988], ["O", 0.0174, 0.4967, 0.8733], ["Ga", 0.9122, 0.1375, 0.6984], ["Si", 0.1974, 0.3955, 0.7564], ["O", 0.8977, 0.6832, 0.7826], ["Si", 0.836, 0.4793, 0.8239], ["O", 0.2848, 0.0653, 0.7602], ["N", 0.0135, 0.8565, 0.6772], ["O", 0.2011, 0.0482, 0.6511], ["Si", 0.3374, 0.5145, 0.6408], ["Si", 0.444, 0.9957, 0.926], ["Si", 0.8253, 0.5308, 0.6401], ["Ga", 0.1041, 0.6314, 0.6508], ["O", 0.0246, 0.8425, 0.9106], ["O", 0.2644, 0.5292, 0.7777], ["O", 0.2887, 0.9699, 0.9194], ["O", 0.7144, 0.0217, 0.903], ["N", 0.4312, 0.8376, 0.9144], ["Si", 0.0473, 0.0138, 0.6624], ["O", 0.7249, 0.2145, 0.7529], ["Si", 0.607, 0.4164, 0.8454]]}, "definitions": "The barrier for holes is the channel's valence edge less the insulator's, and that for electrons is the insulator's conduction edge less the channel's. By our own rule, the glass's valence edge passes over one filled level for every 20 anions, which in oxides usually puts it 0.2 to 0.7 eV under the highest, and with nitrogen can put it further. Its conduction edge passes over up to as many empty levels that are spread over fewer than ten atoms.", "run_times": ["r²SCAN and HSE06 on the channel's crystal (4 atoms): 11 s on 16 vCPUs (Intel Xeon).", "melt, quench and vibrations of the glass with PET-MAD, 6 runs (123 atoms): 2,145 to 3,449 s each on 4 vCPUs (AMD EPYC).", "r²SCAN relaxation of the glass in the DFT code, 6 runs (123 atoms): 153 to 529 s each on 16 vCPUs (AMD EPYC, Intel Xeon).", "levels of the glass in the DFT code, once with HSE06 and twice with dielectric-dependent PBE0, 6 runs (123 atoms): 252 to 461 s each on 16 vCPUs (AMD EPYC, Intel Xeon).", "melt and quench of the insulator on the channel with PET-MAD, 10 runs (306 atoms): 658 to 2,105 s each on 16 vCPUs (AMD EPYC, Intel Xeon).", "r²SCAN relaxation of the stack in the DFT code, 10 runs (396 atoms): 363 to 963 s each on 16 vCPUs (AMD EPYC, Intel Xeon)."]}